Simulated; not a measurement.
{"property": "binding energies and charge levels of a defect pair", "host": "germanium", "formula": "Ge", "space_group": "Fd-3m", "defect": "As on a site of Ge next to an interstitial F", "symbol": "As_Ge–F_i", "method": "The defects' values and the gaps are calculated by DFT, and not measured. The main ones are the hybrid HSE06's, with r²SCAN's beside them where those were obtained. The program is the DFT code, a plane-wave PAW code, at 420 eV, with one mean-value k-point in each supercell. In every functional the cell is held at r²SCAN's lattice, and the host's sites and the distances between them are r²SCAN's. At each charge r²SCAN relaxed many starts in the small cell (sites, bonds made or broken, spins and random moves), and the best of those in the main cell. HSE06 then relaxed the best few at the charges that might be stable, with further starts where a carrier might settle on one atom. In the main cell the lowest states' energies add r²SCAN's change from that k-point to a 2×2×2 mesh. Charged cells have Kumagai and Oba's correction (Phys. Rev. B 89, 195205), by our own code, with the static permittivity. Band edges are the perfect crystal's in the same functional, a hybrid's from a coarse mesh plus r²SCAN's change to a fine one, and they aren't shifted to the measured gap. As a check of the size, r²SCAN's lowest structures were relaxed again in the large cell. There is no spin–orbit coupling, dispersion term or vibrational energy. Each run's spin is collinear and fixed. Open shells with no net spin were tried only on dangling bonds in a covalent crystal, or where some moments had turned over by themselves. Holes on separate anions were mostly tried only with parallel spins, so their net spin is undecided.", "known_error": "Against 60 measured levels of pairs, most of them in Si and none a deep one in an oxide, this method's HSE06 missed by 0.09 eV on average and by at most 0.42, so close levels or spins may be in the wrong order, and 14 of the 60 came out metastable or at or beyond a band's edge. Against 18 measured binding energies HSE06 missed by 0.21 eV on average and by at most 0.74, nearly always binding too strongly. Other functionals' values weren't checked against measurements. Levels in wide-gap oxides and nitrides are probably less sure, since they move with the share of exact exchange. The large cell moved about 95% of r²SCAN's levels and bindings by 0.09 eV or less, though it tends to move a layered host's further. Searching 61 defects again, with three times the random moves, found a lower state in HSE06 for 5 of them, by 0.2 to 0.5 eV, and at 7 of 183 stable charges.", "definitions": "The two parts are nearest neighbours of their kinds of site, and an interstitial lies beside its partner or on an atom beside it. A binding energy is the separate parts' energy less the pair's, so it's positive where they attract. At a fixed charge the parts share it in the cheapest way that their counted states allow, which may leave a hole (h⁺) or an electron (e⁻) to the crystal. At a given Fermi level each has its own stable charge, and electrons come and go at that level. A neutral defect is the lowest of its neutral state and its charged ones with their carriers given to the crystal, at the band's edge or self-trapped. Each charge has the lowest sites, shape and spin that were found for it, so a level may join states on unlike sites. Levels are thermodynamic. Stable charges, structures and unlabelled values are HSE06's. A level at or just beyond an edge is of a localised state, and may lie inside the real gap, above all where HSE06's is too narrow. Another functional's values are for the same charges, from its own valence band, and may lie outside its own gap. They're left out where no such state was obtained in it, or its lowest isn't counted. A state isn't counted if a carrier has over 30% of its weight spread on the far half of the atoms, so shallow, hydrogen-like levels are missing, and such a donor or acceptor shows as charged across the gap. Nor is one in which the host breaks down at an extreme charge, by joining its anions with more holes than the parts bring or by further atoms leaving their sites, though most that have a milder charge's shape do count, as do most pairs with v_O at +2. Such states weren't searched in full. A state's energy is its cell's less the perfect cell's, with its electrons exchanged at the valence band's top and no reservoir for its atoms. Its nearest atoms are in Å from its middle. An atom's moment is the spin in its share of the cell, which can be a neighbour's dangling bond's. A small v is a vacancy.", "notes_with_values_in_HSE06_unless_they_name_another_method": [], "band_gap_eV": {"HSE06": 0.75, "r2SCAN": 0.35}, "binding_energies": {"at_fixed_charge": [{"reaction": "As_Ge(+1) + F_i(-1) → As_Ge–F_i(0)", "binding_eV": {"HSE06": 0.46, "r2SCAN": 0.45, "r2SCAN_in_the_large_cell": 0.45}}], "by_fermi_level_in_HSE06": [{"fermi_level": "the valence band's top", "reaction": "As_Ge(+1) + F_i(+1) + 2 e⁻ → As_Ge–F_i(0)", "binding_eV": {"HSE06": 0.21}}, {"fermi_level": "mid-gap", "reaction": "As_Ge(+1) + F_i(-1) → As_Ge–F_i(0)", "binding_eV": {"HSE06": 0.46}}, {"fermi_level": "the conduction band's bottom", "reaction": "As_Ge(+1) + F_i(-1) → As_Ge–F_i(0)", "binding_eV": {"HSE06": 0.46}}], "between_neutral_defects_in_HSE06": {"binding_eV": {"HSE06": 1.2}, "with_their_carriers_in_the_crystal": ["As_Ge(+1)", "F_i(-1)"]}}, "stable_charges_in_HSE06": [0], "charge_transition_levels": [], "parts_alone": {"As_Ge": {"stable_charges_in_HSE06": [1], "charge_transition_levels": []}, "F_i": {"stable_charges_in_HSE06": [1, -1], "charge_transition_levels": [{"transition": "(+1/-1)", "above_valence_band_eV": {"HSE06": 0.12, "r2SCAN": -0.09, "r2SCAN_in_the_large_cell": -0.08}, "below_conduction_band_in_HSE06_eV": 0.63}]}}, "states": [{"method": "HSE06, with r²SCAN's change to the finer mesh in its energy", "charge": 2, "stable_for_fermi_levels_eV": null, "net_spin_μB": 0, "structure": "One F lies between the sites, with 2 Ge at 1.88 to 1.92 Å. One As lies on a 4-fold site of Ge, with 4 Ge at 2.46 to 2.52 Å and 1 F at 3.00 Å. Those two atoms are 3.00 Å apart. Of the host's other atoms, these have drawn apart: Ge–Ge from 2.46 to 3.72 Å.", "energy_eV": {"HSE06": -1368.067}, "of_which_Kumagai_Oba_correction_eV": 0.324}, {"method": "HSE06, with r²SCAN's change to the finer mesh in its energy", "charge": 0, "stable_for_fermi_levels_eV": [0.0, 0.75], "net_spin_μB": 0, "structure": "One F lies between the sites, with 4 Ge at 1.99 to 2.53 Å. One As lies on a 4-fold site of Ge, with 4 Ge at 2.48 to 2.70 Å. Those two atoms are 4.69 Å apart.", "energy_eV": {"HSE06": -1368.47}, "of_which_Kumagai_Oba_correction_eV": 0, "nearest_atoms": ["F 1.35 1.35 -1.35", "As -1.35 -1.35 1.35", "Ge 0.20 0.20 -0.20", "Ge 0.00 -2.83 2.83", "Ge -2.83 -2.83 0.00", "Ge -2.83 0.00 2.83", "Ge 2.87 2.87 -0.01", "Ge 2.87 0.01 -2.87", "Ge 0.01 2.87 -2.87", "Ge -1.48 1.47 -1.47", "Ge 1.47 1.47 1.48", "Ge 1.47 -1.48 -1.47", "Ge 4.28 1.44 -1.44", "Ge 1.44 1.44 -4.29", "Ge 1.44 4.29 -1.44"], "next_state_found": {"method": "HSE06, with r²SCAN's change to the finer mesh in its energy", "higher_by_eV": {"HSE06": 0.13}, "net_spin_μB": 0, "structure": "One As lies on a 4-fold site of Ge, with 4 Ge at 2.48 to 2.51 Å and 1 F at 2.77 Å. One F lies between the sites, with 8 Ge at 2.29 to 2.89 Å and 1 As at 2.77 Å. Those two atoms are 2.77 Å apart."}}], "search": {"charges_tried": [-2, -1, 0, 1, 2, 3, 4], "r2SCAN_relaxations_in_the_small_cell": 421, "r2SCAN_relaxations_in_the_main_cell": 34, "HSE06_relaxations": 3}, "host_crystal": {"lattice": "relaxed in r²SCAN", "primitive_cell_Å": ["0.0000 2.8377 -2.8377", "-2.8373 -2.8377 0.0000", "0.0000 2.8377 2.8377"], "atoms_Å": ["Ge -2.1280 0.7094 -2.1283", "Ge -0.7093 2.1283 2.1283"], "static_permittivity_in_r2SCAN_xx_yy_zz": [17.6, 17.6, 17.6], "supercells": {"small": {"atoms": 64, "nearest_image_Å": 11.3}, "main": {"atoms": 216, "nearest_image_Å": 17.0, "matrix": [[3, 6, 3], [3, 0, 3], [3, 0, -3]], "k_point": [0.23, -0.23, -0.25]}, "large": {"atoms": 440, "nearest_image_Å": 23.7}}}, "run_times": ["search of many r²SCAN relaxations, four at a time, in the small cell, 11 runs (64 to 65 atoms): 1,184 to 2,153 s each on 16 vCPUs (AMD EPYC).", "r²SCAN relaxation, in the main cell: 79 s on 32 vCPUs (AMD EPYC).", "r²SCAN relaxation, in the main cell, 34 runs: 6 to 16 s each on one H100.", "HSE06 band edges, in the primitive cell (2 atoms): 10 s on 32 vCPUs (AMD EPYC).", "r²SCAN band edges, in the primitive cell, 2 runs (2 atoms): 6 to 20 s each on 32 vCPUs (AMD EPYC).", "HSE06 relaxation, in the main cell, 4 runs: 16 to 21 s each on one H100.", "r²SCAN single point, in the main cell on 2×2×2 k-points: 239 s on 32 vCPUs (AMD EPYC).", "r²SCAN single point, in the main cell on 2×2×2 k-points, 13 runs: 10 to 20 s each on one H100.", "r²SCAN single point, in the main cell, 3 runs: 5 s each on one H100.", "r²SCAN relaxation, in the large cell, 2 runs: 14 to 21 s each on one H100."]}